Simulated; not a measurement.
{"formula": "CsCaCl3", "space_group": "Pm-3m", "property": "an insulator's quasiparticle gap, as photoemission measures it", "method": {"name": "a repeat of G₀W₀, starting from the crystal as relaxed in r²SCAN+rVV10", "program": "VASP 6.6.1", "settings": {"start": "r²SCAN"}, "as_run": ["G₀W₀ was repeated only on a coarser k-mesh and with the smaller bases, with no estimate of the repeat's own error. The corrections for finer meshes and for the largest basis are our DFT code's in both results, and are unchecked."], "by_quantity": ["band gap, least direct gap: G₀W₀ from r²SCAN"], "the_first_calculation_in_general": "One step of many-body perturbation theory corrects a starting functional's band edges for screened exchange and correlation. Excitons, phonons and spin–orbit coupling, which usually lower absorption edges, are left out. Started from r²SCAN it averaged 0.1 eV above 24 simple solids' measured gaps, and started from HSE06 0.3, scattering by 0.2. From r²SCAN, shallow filled d levels left gaps too narrow, by 1.4 eV in CuCl and 0.5 in ZnO, probably partly because our basis is incomplete. Our DFT code calculates the quasiparticle levels. Our own scripts extrapolate them in plane waves and k-points, interpolate the corrections onto the crystal's denser bands, and for heavy atoms may estimate spin–orbit coupling from its effect in r²SCAN."}, "notes": ["VASP repeated G₀W₀ from r²SCAN on the ground state's structure, with its own PAW files, on 16 k-points. VASP also repeated the runs that extrapolate the basis, up to a cutoff of 260 eV in the screening, on a coarse mesh. The corrections for finer meshes and higher cutoffs are our DFT code's."], "caution": "Some of these results are doubtful; see the notes after them.", "structure": {"cell": {"a": 5.367}, "sites": [["Cs", "1a", 0, 0, 0], ["Ca", "1b", 0.5, 0.5, 0.5], ["Cl", "3c", 0, 0.5, 0.5]], "relaxed_in": "r²SCAN+rVV10", "starting_structure": "the ideal cubic perovskite, at the Materials Project's calculated volume"}, "values": {"band_gap_by_G₀W₀_from_r²SCAN_in_eV": 8.58, "least_direct_gap_by_G₀W₀_from_r²SCAN_in_eV": 8.8, "excess_of_the_least_direct_gap_over_the_band_gap_by_G₀W₀_from_r²SCAN_in_eV": 0.23}, "notes_on_the_results": {"notes": ["Band gap by G₀W₀: 8.58 eV with VASP's runs in place of those of our DFT code, against 8.54 from our DFT code alone. The least direct gap is 8.80 eV, against 8.75.", "G₀W₀ was repeated only on a coarser k-mesh and with the smaller bases, with no estimate of the repeat's own error. The corrections for finer meshes and for the largest basis are our DFT code's in both results, and are unchecked."]}, "run_times": {"this_calculation": ["VASP, G₀W₀@r²SCAN quasiparticle energies with their ground state, 3 runs (5 atoms): from 81 s (2 k-points, 368 bands, 100 eV screening cutoff) to 3.8 min (2 k-points, 768 bands, 165 eV screening cutoff) on 16 vCPUs (AMD EPYC), summing to 8.1 min.", "VASP, G₀W₀@r²SCAN quasiparticle energies with their ground state (5 atoms, 2 k-points, 1,500 bands, 260 eV screening cutoff): 6.8 min on 60 vCPUs (AMD EPYC).", "Together these used 9.0 vCPU-hours."]}}